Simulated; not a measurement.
{"formula": "ScGeMoO6", "space_group": "P4_2nm", "property": "orbital make-up of the electronic states", "method": {"name": "r²SCAN+U (U = 2.7 eV on Mo), with Löwdin's projections of the states", "program": "our DFT code", "known_error": "In our tests on eleven compounds of Cr to Ni, VASP's U, which acts on other orbitals than our DFT code's, gave the d states 1 to 9 points more of the valence edge, in one made the lowest empty state another band's, and moved the d states' centre up by up to 0.4 eV and the anion's p down by up to 0.6 in the five where those were compared, while another choice of orbitals often changes a share by 10 to 60% of itself."}, "notes": ["Our DFT code projects the states on free atoms' orbitals, made orthogonal by Löwdin's method, and our own script averages over energy, so counts and shares are approximate.", "A shell's centre is the mean energy of the middle 80% of its filled states, over all its element's atoms, and its marks are the means around their 10% and 90% points. Its count includes its share of the bonds, so a formally empty shell has one too.", "What a shell has below the lowest energy that is counted, as in the 2s bands of N, O and F, is left out, so its count can be short.", "Energies are from the valence-band top, and states are counted down to −12 eV, or −17 for Ge 4s. A shell may have gaps between its marks, so its centre is a mean and needn't be a level. Weight in a distant band can pull a mark far out, and the centre too.", "The U lowers the filled states of the shell that it acts on and raises the empty ones, so these figures depend on its size.", "The shares of the highest filled and the lowest empty state are means over any states that are degenerate with them. Those within 0.3 eV can differ, since a flatter band nearby can outweigh that state.", "The rest of the states lies in shells that aren't named, such as most elements' outer s, or in no orbital, as between the atoms. Most metals' empty p shells aren't projected on, so their neighbours' counts and shares take in part of that weight.", "The d shell of Sc is wide enough to take in part of the neighbours' states, so its weight in the filled states can be too high.", "The remaining notes are on the crystal's structure and ground state.", "The gap in r²SCAN+U may be too narrow, but a U on Mo or W can also open a gap in a crystal that is really a metal.", "r²SCAN+U can choose the wrong magnetic order, or give one to a crystal that really has none.", "A U can give moments to a compound with one d electron that really has none, as it does the metal SrVO₃, and VO₂, whose ions really pair."], "caution": "The crystal's structure or ground state is in some doubt; see the notes after the results.", "structure": {"cell": {"a": 4.59, "c": 9.198}, "sites": [["Sc", "2a", 0, 0, 0], ["Ge", "2a", 0, 0, 0.3373], ["Mo", "2a", 0, 0, 0.6687], ["O", "4c", 0.1839, 0.1839, 0.4988], ["O", "4c", 0.2036, 0.2036, 0.1845], ["O", "4c", 0.2101, 0.2101, 0.8319]], "relaxed_in": "r²SCAN+U (U = 2.7 eV on Mo)", "starting_structure": "a calculated one from the Alexandria database"}, "values": {"filled_shells": {"Sc 3d": {"electrons_per_atom": 1.1, "centre_eV": -3.45, "lower_mark_eV": -6.0, "upper_mark_eV": -1.5}, "Ge 4s": {"electrons_per_atom": 0.6, "centre_eV": -8.08, "lower_mark_eV": -8.6, "upper_mark_eV": -4.5}, "Ge 4p": {"electrons_per_atom": 0.9, "centre_eV": -5.3, "lower_mark_eV": -6.4, "upper_mark_eV": -3.0}, "Mo 4d": {"electrons_per_atom": 3.5, "centre_eV": -4.05, "lower_mark_eV": -6.5, "upper_mark_eV": -0.4}, "O 2p": {"electrons_per_atom": 4.9, "centre_eV": -3.12, "lower_mark_eV": -6.0, "upper_mark_eV": -1.2}}, "shares_within_0.3_eV_of_the_valence_band_top_percent": {"Mo 4d": 48, "O 2p": 43, "Sc 3d": 2, "Ge 4s": 2, "Ge 4p": 2, "the rest": 3}, "shares_within_0.3_eV_of_the_conduction_band_bottom_percent": {"Mo 4d": 62, "O 2p": 27, "Sc 3d": 5, "Ge 4p": 1, "Ge 4s": 1, "the rest": 4}, "shares_of_the_highest_filled_state_percent": {"O 2p": 46, "Mo 4d": 46, "Ge 4p": 2, "Sc 3d": 1, "Ge 4s": 1, "the rest": 3}, "shares_of_the_lowest_empty_state_percent": {"Mo 4d": 66, "O 2p": 24, "Ge 4p": 4, "Sc 3d": 2, "the rest": 4}}, "ground_state": {"method": "r²SCAN+U", "program": "our DFT code", "energy_above_hull_meV_per_atom": 51, "magnetic_order": "antiferromagnetic"}, "notes_on_the_results": {"notes": ["The remaining notes are on the crystal's structure and ground state.", "The electrons with a U may settle in several states, and this is the lowest that a search found in this cell."]}, "run_times": {"this_property": ["Our DFT code, r²SCAN+U single point with density of states (18 atoms, 108 k-points, 864-point k-mesh for the density of states, spin-polarised): 69 s on 16 vCPUs (AMD EPYC)."]}}